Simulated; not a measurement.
{"material": "A free film of α (corundum, R-3c) Al2O3 with (10-10) faces, 12 layers of cations thick, at its crystal's own lattice, with 3 × (H2O taken up) on each face of the cell", "series": ["A free film of α (corundum, R-3c) Al2O3 with (10-10) faces, 12 layers of cations thick, at its crystal's own lattice, with both faces ended alike. What changes is the ending.", "A free film of α (corundum, R-3c) Al2O3 with (10-10) faces, 12 layers of cations thick, at its crystal's own lattice, with n × (H2O taken up) on each face of the cell. What changes is the number n."], "method": "Plane-wave PAW DFT in VASP 6.6.1, with static nuclei and a 600 eV cutoff, on a neutral periodic film of Al48O78H12 with 14 Å of vacuum and a dipole correction. It was cut from the crystal's r²SCAN+rVV10 structure (indexed on a cell of 4.750, 4.750 and 12.963 Å at 90.0°, 90.0° and 120.0°), with a face of 4.750 × 12.963 Å at 90.0°. Energies are on a 2×1 k-mesh that is shifted off Γ. There is no vibrational energy, substrate or electrode. The learned potential PET-MAD, with an electrostatic term of ours, relaxed 1806 arrangements of a face on 3 cuts of the crystal, with the inside held, and then 96 whole films. It also relaxed 3 starts made from the forms that like films take at another thickness or strain, in a smaller cell or in a like compound. This film comes from such a start. With steps from PET-MAD, r²SCAN+rVV10 relaxed 7 structures, and this is the lowest that keeps the phase. The others ended +0.07, +0.07, +0.36, +0.41, +0.46 and +0.69 eV from it. No larger cell was searched, and no other phase unless this film or a like one fell into it. Every atom was free, with no symmetry. The other functionals' values are single points on that structure and on its crystal's. By our own marks, a film keeps its phase if at most a twentieth of its middle layers' bonds break, as few are new, and as vectors they lie within 0.35 Å of the crystal's on average. A bond that moves by over 1.2 Å counts as broken.", "known_errors": ["r²SCAN+rVV10's adsorption energies of water, with no vibrations, against 10 heats measured on oxides' powders: 39% off on average (our mark is 25%), and 10 are too large in size; the changes between them are 59% off (mark 50%), and 26 of 33 go the right way. This missed our marks.", "r²SCAN+rVV10's adsorption energies of water and ammonia, with no vibrations, against 6 from thermal desorption off single faces of TiO2 and MgO: 24% off on average (our mark is 25%), and 5 are too large in size; the changes between them are 40% off (mark 50%), and 6 of 6 go the right way. This met our marks.", "r²SCAN+rVV10's surface energies with water, against 7 measured on powders: 62% off on average (our mark is 25%), and 0 are too large in size; the changes between them are 92% off (mark 50%), and 13 of 17 go the right way. This missed our marks.", "The crystals' ionisation energies in HSE06, one-shot or self-consistent, against 9 from photoemission on oxides and GaN: 7% off on average (our mark is 10%), and 3 are too large in size; the changes between them are 71% off (mark 50%), and 24 of 27 go the right way. This missed our marks.", "A search with twice the effort, from another seed, found a lower form, by over 0.02 J/m², in 3 of 34 films with an ending or moved ions that keep their phase. The largest gain was 0.09 J/m², or 8% of their mean surface energy.", "The records give the forms so found, but a film with no such start may have missed as much.", "With hydrogen on the faces, the levels depend on which of several nearly tied arrangements is lowest. In 33 of our first 94 watered films with several forms, those within 0.1 eV of each other differed by over 0.5 eV in the vacuum's step, and by up to 1.9 eV, or 30% of an ionisation energy.", "In PBEsol, Quantum ESPRESSO's energies for each area differ from VASP's by 1.1% on average, in 82 of our bare films.", "On average over the 27 of our bare Al2O3 films that had both, one-shot HSE06 differs from self-consistent HSE06 by 0.2% in the energy for each area, +0.06 eV (+0.8%) in the ionisation energy and -0.01 eV (-0.2%) in the gap."], "doubts": ["It was cut through a plane of cations, which left at least one face grooved or stepped, with its outer plane only partly filled. Its layers here are equal groups of cations in order of their heights as cut, and one may span two planes."], "thickness_at_the_crystal's_density_nm": 1.65, "r²SCAN+rVV10_phase": "Of the 144 bonds that its middle has as cut, it has broken 0, and it has made 0 new. As vectors they lie 0.02 Å from the crystal's. The coordination there is 5.8. So it keeps its phase.", "energies": {"about": "The film's energy over that of its crystal and the gases, for the area of its two faces, so it's their mean. The cell takes up 6 H2O, as free molecules at 0 K.", "surface_energy_J_per_m2": {"r²SCAN+rVV10": 0.898, "r²SCAN": 0.749, "PBEsol": 0.719, "LDA": 0.624, "spread_as_percent_of_the_main_value": 31}, "the_compound's_usual_phase": "α (corundum, R-3c)", "the_film's_energy_over_that_phase's_crystal_and_the_gases_meV_per_cation": {"r²SCAN+rVV10": 143.8, "r²SCAN": 119.9, "PBEsol": 115.2, "LDA": 99.9}, "coverage": "4.87 × (H2O taken up) per nm²", "energy_of_the_change_from_the_bare_film_eV": {"for": "each (H2O taken up)", "r²SCAN+rVV10": -2.256, "r²SCAN": -2.115, "PBEsol": -2.019, "LDA": -2.528, "methods_agree_on_the_sign": "yes"}}, "r²SCAN+rVV10_stress": {"about": "The film's stress beyond its crystal's, as the mean of its two faces. It's positive where a face would shrink, and x is along the cell's first axis.", "surface_stress_N_per_m": {"xx": -3.13, "yy": -4.52, "xy": 0.01}}, "levels_eV": {"the_top's_vacuum_over_the_bottom's": {"r²SCAN+rVV10": 0.0, "r²SCAN": 0.0, "PBEsol": 0.0, "LDA": 0.0}}, "r²SCAN+rVV10_structure": {"about": "Coordinations are Hoppe's effective ones, with their weighted bond lengths. An anion's charge is Bader's, with its hydrogens'. A face's anions are those down to 1.2 Å under its outer layer of cations.", "space_group_within_0.05_A": "P-1", "its_cut_leaves_two_like_faces": true, "the_crystal": {"coordination": 5.8, "bond_A": 1.899, "bader_charge_e": 2.52, "anions": ["6 O on 4 cations at 1.91 Å, -1.68 e"]}, "layers_of_cations_from_the_top": {"coordination": [4.2, 5.7, 5.8, 5.8, 5.8, 5.8, 5.8, 5.8, 5.8, 5.8, 5.7, 4.2], "bond_A": [1.773, 1.886, 1.886, 1.902, 1.898, 1.898, 1.898, 1.898, 1.902, 1.886, 1.886, 1.773], "bader_charge_e": [2.49, 2.52, 2.52, 2.52, 2.52, 2.52, 2.52, 2.52, 2.52, 2.52, 2.52, 2.49]}, "each_face's_anions_and_any_foreign_ones_inside": {"top": ["4 O on 3 cations at 1.81 Å, -1.66 e", "2 O on 4 cations at 1.88 Å, -1.68 e", "3 OH on 1 cation at 1.75 Å, -0.80 e", "2 OH on 2 cations at 1.79 Å, -0.87 e", "1 OH on 3 cations at 1.95 Å, -0.87 e"], "bottom": ["4 O on 3 cations at 1.81 Å, -1.66 e", "2 O on 4 cations at 1.88 Å, -1.68 e", "3 OH on 1 cation at 1.75 Å, -0.80 e", "2 OH on 2 cations at 1.79 Å, -0.87 e", "1 OH on 3 cations at 1.95 Å, -0.87 e"]}, "cell_A": [[4.75, 0.0, 0.0], [0.0, 12.963, 0.0], [0.0, 0.0, 34.5]], "fractional_positions": {"H": "0.5084 0.1199 0.7967; 0.8686 0.6212 0.7656; 0.1652 0.1040 0.7601; 0.9778 0.4629 0.7484; 0.7404 0.3981 0.7195; 0.4669 0.5844 0.7186; 0.5325 0.7488 0.2813; 0.2590 0.9351 0.2804; 0.0215 0.8705 0.2515; 0.8343 0.2292 0.2398; 0.1312 0.7121 0.2343; 0.4912 0.2129 0.2033", "O": "0.4481 0.0682 0.7786; 0.9900 0.1141 0.7445; 0.0143 0.3898 0.7424; 0.8355 0.5843 0.7419; 0.7654 0.9037 0.7411; 0.1641 0.7573 0.7347; 0.5726 0.4157 0.7031; 0.3119 0.9233 0.7008; 0.3046 0.2325 0.6991; 0.6920 0.7502 0.6970; 0.3448 0.5897 0.6956; 0.6582 0.0795 0.6936; 0.8342 0.2460 0.6624; 0.1520 0.7504 0.6615; 0.8139 0.5831 0.6606; 0.1695 0.4177 0.6571; 0.1897 0.0805 0.6567; 0.8328 0.9149 0.6555; 0.3539 0.5843 0.6229; 0.6470 0.0811 0.6213; 0.7023 0.4174 0.6200; 0.2999 0.9153 0.6185; 0.3432 0.2502 0.6163; 0.6539 0.7499 0.6151; 0.1575 0.4179 0.5838; 0.8441 0.9161 0.5819; 0.8052 0.2505 0.5802; 0.1940 0.7495 0.5791; 0.8497 0.5835 0.5768; 0.1499 0.0829 0.5756; 0.3457 0.2500 0.5433; 0.6529 0.7498 0.5424; 0.3073 0.5831 0.5399; 0.6915 0.0835 0.5393; 0.6543 0.4166 0.5372; 0.3452 0.9164 0.5359; 0.8474 0.5832 0.5036; 0.1524 0.0831 0.5028; 0.1948 0.4164 0.5006; 0.8047 0.9167 0.4993; 0.8470 0.2501 0.4971; 0.1521 0.7500 0.4964; 0.6543 0.4167 0.4640; 0.3453 0.9166 0.4627; 0.3079 0.2496 0.4606; 0.6922 0.7500 0.4600; 0.3466 0.5834 0.4575; 0.6538 0.0831 0.4566; 0.8496 0.2503 0.4243; 0.1498 0.7497 0.4231; 0.8055 0.5837 0.4208; 0.1943 0.0827 0.4197; 0.1554 0.4171 0.4180; 0.8420 0.9153 0.4161; 0.3456 0.5833 0.3848; 0.6563 0.0830 0.3836; 0.6997 0.4179 0.3814; 0.2973 0.9157 0.3799; 0.3526 0.2521 0.3786; 0.6457 0.7489 0.3770; 0.1668 0.4183 0.3444; 0.8099 0.2528 0.3432; 0.8301 0.9155 0.3428; 0.1856 0.7501 0.3393; 0.8476 0.5828 0.3384; 0.1654 0.0872 0.3376; 0.3414 0.2537 0.3063; 0.6547 0.7435 0.3043; 0.3076 0.5830 0.3029; 0.6950 0.1008 0.3008; 0.6878 0.4099 0.2991; 0.4268 0.9176 0.2969; 0.8355 0.5759 0.2651; 0.2343 0.4295 0.2588; 0.1642 0.7490 0.2580; 0.9850 0.9436 0.2575; 0.0095 0.2191 0.2554; 0.5515 0.2648 0.2213", "Al": "0.6864 0.0357 0.7424; 0.4754 0.8243 0.7280; 0.2361 0.3617 0.7046; 0.9988 0.6536 0.7026; 0.9872 0.8525 0.6990; 0.0018 0.1519 0.6933; 0.4867 0.9816 0.6588; 0.5190 0.4859 0.6587; 0.5005 0.1825 0.6581; 0.4980 0.6873 0.6572; 0.9958 0.3143 0.6221; 0.0081 0.5186 0.6199; 0.9993 0.8145 0.6189; 0.9915 0.0167 0.6179; 0.5010 0.3515 0.5804; 0.4967 0.1481 0.5791; 0.4972 0.8520 0.5788; 0.5029 0.6484 0.5788; 0.0015 0.4808 0.5405; 0.9976 0.1858 0.5401; 0.0007 0.6851 0.5395; 0.9985 0.9818 0.5389; 0.5006 0.3144 0.5005; 0.5010 0.5180 0.5004; 0.4985 0.8151 0.4995; 0.4989 0.0187 0.4994; 0.0009 0.3513 0.4610; 0.9989 0.6481 0.4605; 0.0018 0.1473 0.4598; 0.9980 0.8523 0.4594; 0.4967 0.6848 0.4211; 0.5023 0.4812 0.4211; 0.5028 0.1851 0.4208; 0.4985 0.9817 0.4195; 0.0081 0.3165 0.3820; 0.0002 0.5187 0.3810; 0.9914 0.8146 0.3800; 0.0037 0.0188 0.3778; 0.5016 0.6459 0.3427; 0.4992 0.1508 0.3419; 0.4805 0.8472 0.3412; 0.5129 0.3517 0.3411; 0.9979 0.1813 0.3066; 0.0125 0.4807 0.3009; 0.0007 0.6796 0.2973; 0.7633 0.9716 0.2953; 0.5243 0.5089 0.2719; 0.3131 0.2975 0.2575"}}, "notes_on_the_results": {"doubts": ["The bare film that its change counts from lies on another cut of the crystal, so that change includes rearranging the film from one cut to the other."]}, "run_times": ["a crystal's r²SCAN+rVV10 relaxation in VASP, with steps from PET-MAD (10 atoms): 409 s on 8 vCPUs (AMD EPYC).", "a search of the faces with the learned potential PET-MAD, 10 runs (120 to 138 atoms): 308 to 1,340 s each on 16 vCPUs (AMD EPYC, Intel Xeon).", "a film's r²SCAN+rVV10 relaxation in VASP, with steps from PET-MAD, 13 runs (120 to 138 atoms): 859 to 1,656 s each on 32 vCPUs (AMD EPYC, Intel Xeon).", "relaxations with the learned potential PET-MAD, 8 runs (120 to 138 atoms): 39 to 69 s each on 8 vCPUs (AMD EPYC, Intel Xeon).", "a film's single points in VASP, in r²SCAN+rVV10, r²SCAN, PBEsol and the LDA, with Bader's charges by critic2, 2 runs (120 to 138 atoms): 1,621 to 2,022 s each on 32 vCPUs (AMD EPYC).", "a crystal's single points in VASP, in r²SCAN+rVV10, r²SCAN, PBEsol and the LDA, with Bader's charges by critic2, 2 runs (10 atoms): 185 to 321 s each on 8 vCPUs (AMD EPYC).", "a molecule's r²SCAN+rVV10 relaxation in VASP, and its single points in the other functionals (3 atoms): 457 s on 16 vCPUs (AMD EPYC).", "a crystal's one-shot HSE06 single point in VASP, after one in r²SCAN+rVV10 (10 atoms): 212 s on 8 vCPUs (AMD EPYC).", "a crystal's one-shot HSE06 single point in VASP, after one in r²SCAN+rVV10 (10 atoms): 375 s on 16 vCPUs (AMD EPYC)."]}